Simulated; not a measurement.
{"formula": "Rh2ZnSn2", "space_group": "P4/mbm", "property": "orbital make-up of the electronic states", "method": {"name": "r²SCAN, with Löwdin's projections of the states", "program": "our DFT code", "known_error": "In our tests on 61 crystals, our DFT code and VASP agreed within 0.05 eV on a centre and 1 point on a share nine times in ten, but another choice of orbitals often changes a share by 10 to 60% of itself, and typically moves a centre by 0.1 eV, or by 0.3 for an early metal's d and 0.7 for a metal's p."}, "notes": ["Our DFT code projects the states on free atoms' orbitals, made orthogonal by Löwdin's method, and our own script averages over energy, so counts and shares are approximate.", "A shell's centre is the mean energy of the middle 80% of its filled states, over all its element's atoms, and its marks are the means around their 10% and 90% points. Its count includes its share of the bonds, so a formally empty shell has one too.", "In our tests against measurement (in arXiv:1505.05245 and arXiv:2007.11150), r²SCAN put the d states of Zn and Cd 1.6 to 3.2 eV too high.", "Energies are from the Fermi level, and states are counted down to −12 eV, or −17 for Zn 3d, Sn 5s and Sn 5p. A shell may have gaps between its marks, so its centre is a mean and needn't be a level. Weight in a distant band can pull a mark far out, and the centre too.", "Densities of states are of both spins, and are converged to about 5%, except beside narrow peaks and in dips. Those at the Fermi level are averaged over about 0.1 eV, so beside a steep edge they take in its tail.", "The rest of the states lies in shells that aren't named, such as most elements' outer s, or in no orbital, as between the atoms. Most metals' empty p shells aren't projected on, so their neighbours' counts and shares take in part of that weight.", "These states are calculated without spin–orbit coupling, which would split Sn 5p."], "structure": {"cell": {"a": 6.982, "c": 3.574}, "sites": [["Rh", "4g", 0.1494, 0.6494, 0], ["Zn", "2a", 0, 0, 0], ["Sn", "4h", 0.3472, 0.8472, 0.5]], "relaxed_in": "r²SCAN", "starting_structure": "a calculated one from the Alexandria database"}, "values": {"filled_shells": {"Rh 4d": {"electrons_per_atom": 8.6, "centre_eV": -2.83, "lower_mark_eV": -5.0, "upper_mark_eV": -1.1}, "Zn 3d": {"electrons_per_atom": 10.0, "centre_eV": -7.61, "lower_mark_eV": -7.8, "upper_mark_eV": -7.3}, "Sn 5s": {"electrons_per_atom": 1.4, "centre_eV": -8.44, "lower_mark_eV": -10.5, "upper_mark_eV": -4.4}, "Sn 5p": {"electrons_per_atom": 2.7, "centre_eV": -4.07, "lower_mark_eV": -7.7, "upper_mark_eV": -0.9}}, "states_at_the_fermi_level_per_eV_per_atom": 0.26, "mean_states_per_eV_per_atom_in_ranges_from_the_fermi_level": {"−1.5 to 0 eV": 0.53, "−0.3 to 0 eV": 0.29, "0 to 0.3 eV": 0.21, "0 to 1.5 eV": 0.37}, "shares_at_the_fermi_level_percent": {"Rh 4d": 46, "Sn 5p": 35, "Sn 5s": 5, "the rest": 13}, "states_at_the_fermi_level_per_eV_per_atom_of_its_element": {"Rh 4d": 0.3, "Zn 3d": 0.004, "Sn 5s": 0.033, "Sn 5p": 0.23}}, "ground_state": {"method": "r²SCAN", "program": "our DFT code", "energy_above_hull_meV_per_atom": 112, "magnetic_order": "none"}, "notes_on_the_results": {"notes": ["Within 1.5 eV of the Fermi level the density of states, per eV and atom and averaged over about 0.1 eV, is highest (0.82) at −0.95 eV. It stays above half of that from −1.43 to −0.43 eV. Within 1.5 eV of the Fermi level it is lowest (0.20) at +0.40 eV."]}, "run_times": {"this_property": ["Our DFT code, r²SCAN single point with density of states (10 atoms, 250 k-points, 1,800-point k-mesh for the density of states): 21 s on 16 vCPUs (Intel Xeon)."]}}